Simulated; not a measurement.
{"formula": "Sr2ZnP2", "space_group": "Ibam", "property": "point defect", "of": {"defect": "Cr on Zn's site"}, "method": {"name": "HSE06 supercell at one k-point, with the atoms held where r²SCAN+rVV10 left them after a search in PBEsol, and corrected for its size", "program": "VASP 6.6.1, with our DFT code for the band gap and the permittivities, and pydefect 0.10.1 for the correction", "known_error": "Twelve levels of V to Ni in five semiconductors, none an oxide or halide, lay 0.2 eV too near the valence band on average and up to 0.75."}, "notes": ["Charges from +4 to −2 were calculated, in a supercell of 50 atoms whose images lie 11.6 Å apart. There, at one mean-value k-point, away from Γ, VASP relaxed 31 defect structures with PBEsol, and then, with r²SCAN+rVV10, the best at each charge that the defect held. A relaxation stops, often at its first step in the second functional, once it is predicted to gain under 4 meV more in the first or 8 meV in the second, and that gain is counted. One that runs out of steps may have up to 50 meV left. The size correction (after Kumagai and Oba) uses a static permittivity of 14 to 21 by axis.", "Only the nearest neighbours are listed, so longer bonds may be left out."], "caution": "Some of these results are doubtful; see the notes after them.", "values": {"host_band_gap_eV": 1.4, "stable_charges": [2, 1, 0, -1], "transition_levels": [{"charges": "+2/+1", "above_valence_band_eV": 0.11, "below_conduction_band_eV": 1.29}, {"charges": "+1/0", "above_valence_band_eV": 0.42, "below_conduction_band_eV": 0.98}, {"charges": "0/-1", "above_valence_band_eV": 0.97, "below_conduction_band_eV": 0.42}]}, "structure": {"cell": {"a": 6.443, "b": 12.456, "c": 6.173}, "sites": [["Sr", "8j", 0.1912, 0.3594, 0], ["Zn", "4a", 0, 0, 0.25], ["P", "8j", 0.2089, 0.1109, 0]], "relaxed_in": "r²SCAN+rVV10", "starting_structure": "a calculated one from the Open Quantum Materials Database"}, "ground_state": {"method": "r²SCAN+rVV10", "program": "our DFT code", "energy_above_hull_meV_per_atom": 0, "magnetic_order": "none"}, "notes_on_the_results": {"notes": ["VASP then ran HSE06 on six of the defect's structures and on the perfect cell, with the atoms held. Those are the states that were stable in r²SCAN or might become so, with any other spin that lay lowest in PBEsol but that neither of the two could hold, and the hybrid hasn't tested any other charge. The valence-band top is the perfect cell's highest level, moved by r²SCAN's step from its k-point to the true top, and the gap of 1.4 eV is HSE06's by our DFT code.", "As the Fermi level rises through the gap, the defect's charge goes from +2 to +1, then 0, then −1. (+2/+1) lies 0.11 eV above the valence-band top and 1.29 eV below the conduction-band bottom. (+1/0) lies 0.42 eV above the valence-band top and 0.98 eV below the conduction-band bottom. (0/−1) lies 0.97 eV above the valence-band top and 0.42 eV below the conduction-band bottom.", "Counting from the valence-band top, the study from r²SCAN+rVV10's energies, in the same gap, has (+2/+1) at 0.37 eV; (+1/0) at 0.65 eV; (0/−1) at 1.02 eV.", "At a charge of +2, with two unpaired electrons and 83% of the atoms' spin on one Cr, it has 4 P at 2.32 Å, where Zn had 4 P at 2.47 Å. At a charge of +1, with three unpaired electrons and 89% of the atoms' spin on one Cr, it has 4 P at 2.39 to 2.42 Å, where Zn had 4 P at 2.47 Å. At a charge of 0, with four unpaired electrons and 93% of the atoms' spin on one Cr, it has 4 P at 2.47 to 2.50 Å, where Zn had 4 P at 2.47 Å. At a charge of −1, with five unpaired electrons and 93% of the atoms' spin on one Cr, it has 4 P at 2.56 Å, 2 Zn at 3.00 Å and 4 Sr at 3.06 Å, where Zn had 4 P at 2.47 Å, 4 Sr at 3.07 Å and 2 Zn at 3.09 Å.", "In HSE06 some of the charge is in a band at a charge of +4 and −2, so those are left out.", "Where Cr has a partly filled d or f shell, its levels are less sure, since its structures and spins come from semilocal functionals, and a hybrid too can misplace such a shell. That near the valence-band top, and at so high a charge, (+2/+1) may not lie in the gap at all, given the error of the correction for the cell's size.", "The remaining notes are on the crystal's structure and ground state.", "At its size, the gap in r²SCAN+rVV10 is typically 20 to 40% too narrow, by our tests, and can be under half the real one."]}, "run_times": {"this_property": ["Our DFT code, r²SCAN single point, 2 runs (10 atoms): 10 s (36 k-points) and 14 s (147 k-points) on 4 vCPUs (AMD EPYC).", "Our DFT code, r²SCAN single point with band energies, 2 runs (10 atoms, 36 k-points): 8 s (bands at 8 k-points) and 21 s (bands at 63 k-points) on 4 vCPUs (AMD EPYC).", "Our DFT code, HSE06 single point with band energies (10 atoms, 75 k-points, bands at 1 k-point): 2.1 min on 16 vCPUs (Intel Xeon).", "Our DFT code, r²SCAN single point with band energies (10 atoms, 75 k-points, bands at 4 k-points): 10 s on 4 vCPUs (Intel Xeon).", "Our DFT code, r²SCAN DFPT Γ-point phonons, permittivity and Born charges with their ground state (10 atoms, 96 k-points, further k-points of its own for the field's response): 40 s on 16 vCPUs (Intel Xeon).", "pydefect, finite-size charge corrections, 39 runs: 1 to 2 s each on 4 vCPUs, summing to 58 s.", "Its runs, timed or not, include those on the perfect crystal, and the semilocal search for the defect's structures."]}}